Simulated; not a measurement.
{"formula": "Y4GaAl12", "space_group": "Im-3m", "property": "optical response and colour of a metal", "method": {"name": "r²SCAN", "program": "dft", "known_error": "In our tests on 21 metals, its reflectance near 633 nm missed the measured one by 4 percentage points in the median, but by 19 to 28 in copper, TiN and AuAl₂, and in an earlier test by 38 in VN."}, "notes": ["The spectrum is that of independent particles, without local fields or spin–orbit coupling. The free electrons' damping isn't calculated, but taken as 0.1 eV. The transitions between bands are smeared by 0.1 eV, and their lifetimes, which would smooth peaks and dips, are left out.", "A reflectance is a flat surface's at normal incidence, and the colour is that of its mirror reflection in daylight. They and ε are means over polarisations. The film is free-standing and has that mean ε, and the sunlight is AM1.5G. The sphere is far smaller than the wavelength, and a value for a range is a mean over photon energy.", "The lowest plasmon is taken as the first energy at which ε₁ rises through zero with an ε₂ under 2, or under 5 if that zero is sharp. The strongest peak of energy loss can lie far higher. Over 8 eV ε₁ often grazes zero, so the plasmon can be many eV wide, and another zero could have counted. Its energy hasn't been tested against measurement."], "structure": {"cell": {"a": 8.713}, "sites": [["Y", "8c", 0.25, 0.25, 0.25], ["Ga", "2a", 0, 0, 0], ["Al", "12d", 0.25, 0, 0.5], ["Al", "12e", 0.3125, 0, 0]], "relaxed_in": "r²SCAN", "starting_structure": "a calculated one from the Alexandria database"}, "values": {"unscreened_plasma_energy_of_free_electrons_eV": 4.22, "lowest_plasmon_eV": 14.52, "interband_onset_eV": null, "reflectance_percent": {"450 nm": 64, "550 nm": 71, "633 nm": 71, "650 nm": 70}, "permittivity_at_633_nm": {"ε1": -16, "ε2": 34}, "interband_ε2": {"0.5 eV": 116, "0.75 eV": 57, "1 eV": 46, "1.25 eV": 45, "1.5 eV": 43, "2 eV": 32, "3 eV": 15, "5 eV": 6.9}, "plasmonic_quality_−ε1/ε2_at_633_nm": 0.47, "colour_CIELAB": {"L*": 87, "a*": 0, "b*": 4, "C*": 4}, "sunlight_absorbed_by_an_opaque_piece_percent": 31, "daylight_through_a_10_nm_film_percent": 15, "absorption_of_a_small_sphere_in_water_um2_per_um3": {"400 to 700 nm": 11, "700 to 1350 nm": 3.2}, "mean_interband_ε2_from_800_to_2500_nm": 54}, "ground_state": {"method": "r²SCAN", "program": "dft", "energy_above_hull_meV_per_atom": 75, "magnetic_order": "none"}, "notes_on_the_results": {"notes": ["With the transitions between bands, the lowest plasmon lies at 14.52 eV, where the mean ε₁ rises through zero and ε₂, with the free electrons' part, is 0.09.", "The mean ε₂ of the transitions between bands is already over 1 at 0.3 eV, the lowest energy that is looked at, so no onset is given. A clear window, in which it stays under 1 just above the plasmon, is looked for only where the plasmon lies under 5 eV.", "The absorption of a small sphere of it in water has no strong, clear peak between 0.5 and 5 eV, but rises to 70 μm² per μm³ by 5 eV. The sphere's plasmon needs ε₁ near −3.5 and a small ε₂."]}, "run_times": {"this_property": ["r²SCAN single point with independent-particle optics (17 atoms, 6×6×6 k-mesh, 167 bands, k·p interpolation between the k-points): 64 s on 4 vCPUs (AMD EPYC)."]}}